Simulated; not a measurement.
{"formula": "Ba2SbI", "space_group": "R-3m", "property": "spin–orbit splittings at the band edges", "method": {"name": "r²SCAN with spin–orbit coupling", "program": "dft", "known_error": "In our tests on 11 semiconductors with no atom heavier than tellurium, r²SCAN's split-off energies were typically 5% under the measured ones (in Carrier and Wei, arXiv:cond-mat/0403409), while its gaps are usually too narrow, and its spin splittings have had only one test against measurement (Sakano et al., arXiv:1205.3005)."}, "notes": ["The bands, and so the gap, were made self-consistent with spin–orbit coupling, with no atom moved.", "The crystal has an inversion, which with time reversal keeps every level twofold, so no band's spins are split.", "Coordinates of k are in the reciprocal axes of the conventional cell.", "The remaining notes are on the crystal's structure and ground state.", "Without spin–orbit coupling, a narrow gap in r²SCAN+rVV10 of a compound of Sb, Te, Hg or Tl can be too wide as well as too narrow.", "With spin–orbit coupling a gap in r²SCAN+rVV10 is usually too narrow, so it needn't be nearer the real one than the gap without."], "caution": "Some of these results are doubtful; see the notes after them.", "structure": {"cell": {"a": 5.051, "c": 24.539}, "sites": [["Ba", "6c", 0, 0, 0.2603], ["Sb", "3a", 0, 0, 0], ["I", "3b", 0, 0, 0.5]], "relaxed_in": "r²SCAN+rVV10", "starting_structure": "a calculated one, made by putting other elements into a structure from the Materials Project or the Crystallography Open Database and relaxing it with the learned potential PET-OMat"}, "values": {"r²SCAN_gap_without_the_coupling_eV": 1.24, "r²SCAN_gap_with_the_coupling_eV": 1.08, "valence_top_at": "Γ", "conduction_bottom_at": "zone-boundary point k = (0, 0.5, 1)", "valence_spin_splitting_meV": 0, "valence_spin_splitting_coefficient_α_eV_Å": 0, "conduction_spin_splitting_meV": 0, "conduction_spin_splitting_coefficient_α_eV_Å": 0}, "ground_state": {"method": "r²SCAN+rVV10", "program": "dft", "energy_above_hull_meV_per_atom": 0, "magnetic_order": "none"}, "notes_on_the_results": {"notes": ["Without the coupling, the valence edge at Γ has three levels within 543 meV. With it, the second pair of levels there lies 231 meV lower than the first, and the third 815 meV lower. The closest fit to one threefold level has a split-off energy of 485 meV. That doesn't count as a value, since levels so far apart may be unrelated, and fit by chance.", "Without the coupling, the conduction edge isn't a threefold level that lies clear of the other bands, so it gets no split-off energy."]}, "run_times": {"this_property": ["r²SCAN single point, 2 runs (4 atoms): 4 s (242 k-points) and 5 s (64 k-points) on 4 vCPUs (AMD EPYC).", "r²SCAN single point with band energies, 2 runs (4 atoms, 64 k-points): 6 s (bands at 8 k-points) and 8 s (bands at 36 k-points) on 4 vCPUs.", "r²SCAN+SOC single point with band energies (4 atoms, 64 k-points, with a search for the band edges over many further k-points): 4 s on 16 vCPUs (AMD EPYC).", "Together these used 2.6 vCPU-minutes."]}}